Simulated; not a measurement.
{"formula": "Na2MoO4", "space_group": "Fd-3m", "property": "relaxed structure and ground state", "method": {"name": "B3LYP", "program": "dft", "in_general": "The crystal is relaxed with density functional theory in a plane-wave PAW code, using B3LYP, a hybrid functional that was fitted to molecules, with a fifth of exact exchange, with spin. DFT starts from a learned potential's guess (PET-MAD or PET-OMat) where that lies near the starting structure, and from the starting structure too where the guess goes far. A few collinear magnetic orders are tried wherever a moment survives, and the relaxation keeps the starting symmetry unless such an order lowers it. All this is at 0 K, for perfectly ordered crystals, without zero-point energy, spin–orbit coupling, a Hubbard U or long-range dispersion forces. Here r²SCAN relaxes each crystal first and searches its magnetic orders. B3LYP then relaxes it again on a coarser k-mesh, and its energy is corrected to the usual mesh by the change that r²SCAN shows between the two. In HSE06, where we tested it, that leaves an error of about 2 meV per atom in an insulator, and up to 20 in a metal. Where both functionals give a crystal no moments and a gap of over 0.15 eV, and r²SCAN shows that the coarser mesh displaces its structure, that is corrected in the same way."}, "values": {"volume_Å3_per_atom": 13.77, "density_g_per_cm3": 3.55, "formation_energy_eV_per_atom": -2.269, "band_gap_eV": 6.3, "least_direct_gap_eV": 6.32, "magnetic_order": "none"}, "structure": {"origin_choice": 2, "cell": {"a": 9.171}, "sites": [["Na", "16c", 0, 0, 0], ["Mo", "8b", 0.375, 0.375, 0.375], ["O", "32e", 0.2634, 0.2634, 0.2634]], "relaxed_in": "B3LYP", "starting_structure": "a measured one from the Crystallography Open Database", "before_relaxation": {"space_group": "Fd-3m", "origin_choice": 2, "cell": {"a": 9.109}, "sites": [["Na", "16c", 0, 0, 0], ["Mo", "8b", 0.375, 0.375, 0.375], ["O", "32e", 0.2627, 0.2627, 0.2627]]}}, "measured": ["Measured at 298 K: a = 9.109 Å (Fortes, Acta Crystallographica E, 2015; COD 2240655). The relaxed volume is 2.1% larger. In the measured cell, the relaxed fractional coordinates put every atom within 0.02 Å of its measured place."], "notes_on_the_results": {"notes": ["Relaxed Na₂MoO₄: space group Fd-3m, 14 atoms in the primitive cell, 13.77 Å³ per atom, 3.55 g/cm³", "Neighbours: Na has 6 O at 2.42 Å [NaO₆ octahedron, angles 84 to 96°]. Mo has 4 O at 1.77 Å [MoO₄ tetrahedron]. O has 1 Mo at 1.77 Å and 3 Na at 2.42 Å. The shortest Na–Na distance is 3.24 Å, Na–Mo 3.80 Å and Mo–Mo 3.97 Å.", "Formation energy: −2.269 eV per atom, from bcc Na (space group Im-3m), bcc Mo (space group Im-3m) and O₂ molecules.", "Magnetism: no moments.", "r²SCAN had relaxed the crystal to 13.31 Å³ per atom.", "Band gap (B3LYP): 6.30 eV, indirect, from Γ to a point near k = (0.45, 0, 0). The least direct gap is 6.32 eV, at Γ. On this structure r²SCAN's gap is 4.87 eV, and its least direct gap is 4.88 eV. Here k is in the reciprocal axes of the conventional cell."]}, "run_times": {"this_calculation": ["r²SCAN single point, 4 runs (14 atoms): from 1 s (16 k-points) to 16 s (4×4×4 k-mesh, spin-polarised) on 4 vCPUs, summing to 23 s.", "r²SCAN relaxation (14 atoms, 4×4×4 k-mesh, 4 steps): 7 s on 4 vCPUs (AMD EPYC).", "B3LYP relaxation (14 atoms, 16 k-points, 4 steps): 32 s on 16 vCPUs (AMD EPYC).", "r²SCAN single point with band energies, 2 runs (14 atoms, 4×4×4 k-mesh): 3 s (bands at 8 k-points) and 4 s (bands at 33 k-points) on 4 vCPUs (AMD EPYC).", "B3LYP single point with band energies (14 atoms, 3×3×3 k-mesh, bands at 1 k-point): 25 s on 16 vCPUs (AMD EPYC).", "Together these used 18 vCPU-minutes."]}}